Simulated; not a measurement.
{"material": "amorphous SiO₂/largely crystalline HfO₂ with an oxide layer of 50% Be and 50% Sn", "family": "dipole layers between amorphous silica and largely crystalline hafnia", "design": {"dopant": "Sn", "codopant": "Be", "share": 50}, "added_cations_1e14_per_cm2": {"Be": 3.63, "Sn": 3.63}, "method": "Learned potentials made this structure. NEP89 quenched the two films, and PET-MAD relaxed them, and then, with every mass set to 25 u, melted the middle of the stack at 5000 K, held it at 3200 K for 4.5 ps, cooled it to 1400 K in 9 ps and then to 100 K, and relaxed it. r²SCAN at 500 eV (PAW, Γ point, dipole correction) then relaxed it for up to 12 steps, towards 0.12 eV/Å. Atoms tagged 0 stayed where the potentials put them, and those tagged 2 moved as one body. The undoped stacks' and crystalline oxides' values were calculated beforehand in the DFT code, with the same PAW files. A threshold shift is the vacuum step of a blank, which is the same stack with a layer of HfO₂, less this stack's.", "check_against_measurements": "This method missed its check: for six elements, differences between mean shifts were 0.32 V off, where 0.25 was allowed and predicting no change gives 0.44. That supports a large change's direction, and not its size. The other quantities are unchecked. No measured shift was compared for Be. No measured shift was compared for Sn.", "limits": "There is no silicon channel, gate metal or fixed charge, and the layer was put at the interface by hand. The potentials have no explicit long-range electrostatics. PET-MAD's energies favour large dipoles more than r²SCAN's do, so it probably exaggerates differences between layers. The slab's free faces can set its gap. The melt's height is fixed by an assumed volume for each oxide, which the added thickness mostly repeats.", "note": "This is one small glass. Its step scatters from glass to glass by 0.6 to 1.2 V, depending on the layer, so only the mean of many is a prediction. A state's shares are as the DFT code divides it among the atoms, and another division would give other shares.", "zero_of_the_shifts": "The blank only adds HfO₂ to HfO₂, which should shift nothing, yet its vacuum step lies 0.26 ± 0.05 V from that of the stack with no layer, for an unknown cause. So the zero of these shifts is unsure by about that much, and those from the blank were mostly more negative than the measured ones.", "threshold_shift_of_all_cells_V": {"mean": -0.002, "standard_error": 0.074, "cells": 120, "mean_from_the_stack_with_no_layer": 0.257}, "r2SCAN": {"vacuum_step_hafnia_less_silica_eV": -1.446, "slab_gap_eV": 3.015, "highest_filled_state_shares": {"Si": 0.01, "O": 0.95, "Hf": 0.04, "Sn": 0.0, "Be": 0.0}, "lowest_empty_state_shares": {"Si": 0.01, "O": 0.59, "Hf": 0.07, "Sn": 0.33, "Be": 0.0}, "threshold_shift_V": 0.179, "largest_force_left_eV_per_angstrom": 0.064, "dopants": {"Be": {"effective_coordination_number": 2.67, "oxygen_bond_angstrom": 1.535, "share_of_its_oxygens_on_Si": 0.45, "share_of_its_oxygens_on_Hf": 0.55}, "Sn": {"effective_coordination_number": 4.87, "oxygen_bond_angstrom": 2.005, "share_of_its_oxygens_on_Si": 0.2, "share_of_its_oxygens_on_Hf": 0.8}}, "Si_O_Si_bridges": 41, "oxygens_on_one_Si": 14, "O_O_bonds": 0}, "structure_from_the_learned_potentials": {"cell_angstrom": [10.5, 10.5, 28.0], "elements": "Si O Si O O O O O O Si O O Si O O O Si O O O Si O O O Si O O O O O Si O Si Si Si Si Si Si O O O O O Si Si O O O Si O O Si O Si Si O O Si O Si O O O O Si O O O O O Si O O O O Hf O O O O Hf O O Hf O Hf Hf O O O O O Hf O Hf O Hf O Hf Hf Hf O Hf O Hf O Hf O Hf O O Hf O O Hf O Hf O O O O O O Hf Hf Hf Hf O O O O Hf O O O O O O O O O Hf O O O O Sn O O Be Sn Be O O O Be O O Sn O O O Be Sn", "tags": "11010110011110111000000011111010111100011100100100101001100110111001000112222112122212121111211211121212221122211211221112111221122222221111221211111111111111111111", "positions_angstrom": [[2.472, 3.343, 15.242], [5.242, 1.84, 11.508], [9.562, 9.841, 6.364], [1.589, 10.058, 13.14], [8.583, 8.67, 5.756], [8.121, 6.025, 12.645], [0.635, 2.043, 11.956], [3.155, 3.699, 7.919], [9.185, 4.072, 5.659], [2.699, 5.118, 12.62], [3.472, 0.224, 9.916], [0.224, 7.658, 11.747], [7.937, 7.72, 9.509], [2.905, 9.26, 7.652], [4.19, 8.242, 9.803], [5.541, 3.728, 9.582], [3.022, 9.293, 9.293], [1.441, 1.63, 7.354], [7.373, 2.01, 5.838], [2.531, 6.176, 7.369], [7.741, 3.559, 6.29], [5.068, 5.57, 7.648], [2.299, 7.861, 5.428], [6.284, 1.317, 8.11], [0.413, 0.524, 12.496], [1.205, 3.049, 9.652], [8.158, 6.128, 9.956], [4.042, 4.425, 11.948], [7.372, 1.813, 12.99], [8.574, 0.166, 7.381], [5.283, 8.719, 13.915], [7.752, 3.458, 7.946], [5.336, 7.826, 10.887], [6.714, 2.692, 8.946], [4.785, 4.852, 10.572], [6.732, 2.425, 11.678], [7.122, 0.737, 6.854], [2.515, 6.272, 5.751], [0.587, 4.054, 7.374], [6.862, 8.66, 14.101], [1.434, 4.534, 11.841], [3.496, 5.445, 9.767], [2.121, 0.061, 5.45], [1.067, 1.28, 5.786], [8.369, 5.18, 11.27], [4.037, 5.784, 5.274], [10.129, 0.573, 5.451], [1.544, 8.872, 9.813], [3.575, 5.255, 8.203], [0.416, 9.106, 6.876], [9.388, 8.42, 9.591], [7.108, 8.424, 6.455], [9.572, 4.136, 10.964], [5.492, 5.781, 6.088], [1.964, 9.177, 6.325], [6.812, 8.39, 10.48], [4.937, 8.283, 12.366], [1.657, 3.068, 8.091], [7.347, 8.009, 8.014], [0.552, 3.421, 11.096], [5.613, 6.204, 10.891], [6.373, 9.893, 6.295], [2.583, 6.689, 12.909], [2.593, 1.908, 14.558], [0.124, 8.765, 10.592], [0.985, 2.749, 5.076], [1.237, 5.369, 5.203], [7.5, 2.167, 10.262], [6.233, 7.219, 5.822], [6.572, 4.59, 5.762], [0.334, 4.105, 5.774], [9.867, 5.829, 17.106], [8.077, 6.622, 15.325], [2.58, 8.012, 21.103], [0.817, 3.078, 22.918], [4.329, 6.898, 21.39], [6.074, 5.492, 20.904], [9.359, 3.047, 18.203], [2.674, 1.619, 17.295], [7.833, 0.272, 22.855], [6.506, 9.565, 19.134], [4.325, 3.082, 22.916], [0.823, 0.27, 22.861], [4.322, 1.647, 21.392], [1.067, 1.19, 19.282], [0.829, 6.895, 21.396], [9.892, 4.998, 18.921], [7.82, 3.081, 22.914], [5.582, 6.124, 16.973], [3.91, 4.252, 19.017], [2.008, 8.7, 18.236], [0.596, 6.633, 19.138], [9.571, 4.231, 22.491], [8.181, 0.914, 15.803], [5.726, 5.258, 18.806], [2.567, 0.235, 20.906], [7.832, 7.25, 17.326], [1.256, 8.962, 15.446], [4.401, 5.744, 15.318], [2.57, 4.23, 22.491], [4.232, 8.044, 17.449], [6.072, 2.763, 21.096], [0.983, 7.372, 17.146], [4.321, 5.522, 22.858], [0.818, 1.645, 21.389], [4.335, 8.33, 22.918], [9.728, 9.883, 15.586], [1.183, 3.999, 18.961], [6.074, 4.232, 22.485], [7.828, 8.331, 22.916], [6.079, 8.015, 21.095], [0.957, 7.849, 13.577], [3.834, 3.758, 16.144], [9.572, 5.491, 20.91], [0.71, 2.291, 17.671], [6.989, 4.133, 11.786], [9.582, 9.483, 22.487], [9.582, 8.013, 21.103], [6.122, 3.304, 17.829], [9.504, 8.516, 14.072], [9.462, 8.474, 16.999], [0.833, 8.328, 22.924], [7.756, 8.009, 19.283], [2.746, 10.497, 18.745], [2.76, 10.48, 15.021], [7.824, 1.647, 21.385], [6.081, 9.48, 22.486], [7.77, 5.537, 18.615], [4.503, 9.349, 19.074], [6.076, 0.238, 20.904], [7.82, 5.524, 22.863], [7.828, 6.898, 21.39], [4.325, 0.272, 22.86], [2.57, 2.759, 21.106], [9.577, 0.238, 20.9], [2.565, 5.487, 20.908], [9.759, 3.868, 13.748], [4.284, 1.407, 19.313], [4.547, 6.814, 19.24], [4.537, 7.741, 15.05], [0.823, 5.52, 22.868], [2.58, 9.481, 22.492], [7.413, 0.825, 18.701], [9.571, 2.765, 21.098], [8.172, 3.561, 15.796], [10.271, 10.219, 11.256], [7.766, 2.219, 17.334], [5.734, 5.297, 14.044], [1.112, 3.593, 16.062], [8.1, 7.77, 14.166], [8.723, 2.268, 14.301], [6.776, 5.28, 12.997], [3.638, 9.882, 16.725], [2.792, 4.573, 14.187], [9.927, 0.735, 13.807], [2.489, 4.541, 19.593], [2.838, 6.645, 16.728], [0.316, 0.765, 16.492], [9.516, 5.192, 15.197], [0.568, 6.437, 14.947], [4.439, 10.103, 14.09], [6.307, 8.643, 17.283], [4.317, 0.999, 10.783], [4.223, 2.7, 17.839]]}, "structure_after_r2SCAN": {"cell_angstrom": [10.5, 10.5, 28.0], "elements": "Si O Si O O O O O O Si O O Si O O O Si O O O Si O O O Si O O O O O Si O Si Si Si Si Si Si O O O O O Si Si O O O Si O O Si O Si Si O O Si O Si O O O O Si O O O O O Si O O O O Hf O O O O Hf O O Hf O Hf Hf O O O O O Hf O Hf O Hf O Hf Hf Hf O Hf O Hf O Hf O Hf O O Hf O O Hf O Hf O O O O O O Hf Hf Hf Hf O O O O Hf O O O O O O O O O Hf O O O O Sn O O Be Sn Be O O O Be O O Sn O O O Be Sn", "tags": "11010110011110111000000011111010111100011100100100101001100110111001000112222112122212121111211211121212221122211211221112111221122222221111221211111111111111111111", "positions_angstrom": [[2.777, 3.125, 15.154], [5.37, 1.766, 11.499], [9.562, 9.841, 6.364], [1.731, 9.902, 13.127], [8.583, 8.67, 5.756], [8.308, 5.95, 12.58], [0.749, 1.886, 11.914], [3.155, 3.699, 7.919], [9.185, 4.072, 5.659], [2.881, 4.963, 12.607], [3.531, 0.168, 9.934], [0.353, 7.488, 11.674], [8.031, 7.666, 9.464], [2.905, 9.26, 7.652], [4.332, 8.22, 9.745], [5.588, 3.67, 9.56], [3.115, 9.241, 9.28], [1.441, 1.63, 7.354], [7.373, 2.01, 5.838], [2.531, 6.176, 7.369], [7.741, 3.559, 6.29], [5.068, 5.57, 7.648], [2.299, 7.861, 5.428], [6.284, 1.317, 8.11], [0.571, 0.359, 12.451], [1.285, 2.989, 9.654], [8.276, 6.064, 9.882], [4.214, 4.323, 11.9], [7.492, 1.766, 12.978], [8.574, 0.166, 7.381], [5.473, 8.52, 13.882], [7.752, 3.458, 7.946], [5.461, 7.762, 10.834], [6.755, 2.657, 8.943], [4.862, 4.813, 10.51], [6.86, 2.36, 11.649], [7.122, 0.737, 6.854], [2.515, 6.272, 5.751], [0.587, 4.054, 7.374], [7.064, 8.464, 14.003], [1.592, 4.34, 11.915], [3.535, 5.418, 9.773], [2.121, 0.061, 5.45], [1.067, 1.28, 5.786], [8.524, 5.119, 11.187], [4.037, 5.784, 5.274], [10.129, 0.573, 5.451], [1.677, 8.73, 9.809], [3.575, 5.255, 8.203], [0.416, 9.106, 6.876], [9.502, 8.33, 9.52], [7.108, 8.424, 6.455], [9.728, 4.073, 10.928], [5.492, 5.781, 6.088], [1.964, 9.177, 6.325], [6.95, 8.326, 10.484], [5.062, 8.15, 12.331], [1.657, 3.068, 8.091], [7.347, 8.009, 8.014], [0.667, 3.302, 11.117], [5.724, 6.143, 10.779], [6.373, 9.893, 6.295], [2.767, 6.539, 12.821], [2.878, 1.718, 14.427], [0.24, 8.617, 10.54], [0.985, 2.749, 5.076], [1.237, 5.369, 5.203], [7.59, 2.097, 10.216], [6.233, 7.219, 5.822], [6.572, 4.59, 5.762], [0.334, 4.105, 5.774], [10.165, 5.586, 17.028], [8.341, 6.421, 15.255], [2.958, 7.639, 21.016], [1.195, 2.705, 22.832], [4.707, 6.525, 21.303], [6.453, 5.118, 20.817], [9.74, 2.742, 18.122], [3.034, 1.298, 17.15], [8.211, -0.102, 22.768], [6.851, 9.299, 19.029], [4.703, 2.709, 22.83], [1.202, -0.104, 22.774], [4.701, 1.274, 21.305], [1.431, 0.856, 19.163], [1.207, 6.522, 21.31], [10.272, 4.698, 18.826], [8.199, 2.708, 22.827], [5.937, 5.836, 16.914], [4.266, 3.927, 18.927], [2.299, 8.401, 18.176], [0.982, 6.288, 19.055], [9.95, 3.858, 22.405], [8.505, 0.677, 15.803], [6.087, 4.94, 18.724], [2.946, -0.138, 20.82], [8.186, 6.988, 17.282], [1.554, 8.669, 15.377], [4.728, 5.468, 15.292], [2.949, 3.857, 22.405], [4.575, 7.741, 17.388], [6.451, 2.39, 21.01], [1.311, 7.106, 17.039], [4.7, 5.149, 22.771], [1.197, 1.272, 21.303], [4.713, 7.957, 22.831], [10.011, 9.647, 15.512], [1.56, 3.664, 18.856], [6.452, 3.859, 22.399], [8.207, 7.958, 22.829], [6.458, 7.642, 21.008], [1.173, 7.67, 13.48], [4.157, 3.471, 16.063], [9.95, 5.118, 20.824], [1.07, 1.983, 17.569], [7.171, 4.063, 11.707], [9.96, 9.11, 22.4], [9.961, 7.64, 21.016], [6.455, 3.007, 17.749], [9.726, 8.319, 14.023], [9.784, 8.243, 16.924], [1.212, 7.954, 22.837], [8.136, 7.804, 19.192], [3.103, 10.16, 18.665], [2.934, 10.314, 15.097], [8.202, 1.274, 21.299], [6.46, 9.107, 22.4], [8.136, 5.27, 18.593], [4.845, 9.006, 19.027], [6.454, -0.135, 20.817], [8.198, 5.15, 22.777], [8.207, 6.525, 21.304], [4.704, -0.102, 22.773], [2.948, 2.386, 21.02], [9.956, -0.136, 20.813], [2.943, 5.114, 20.821], [9.932, 3.67, 13.67], [4.664, 1.078, 19.194], [4.905, 6.471, 19.169], [4.826, 7.464, 15.002], [1.201, 5.147, 22.782], [2.958, 9.107, 22.405], [7.801, 0.584, 18.707], [9.949, 2.392, 21.011], [8.463, 3.335, 15.791], [10.41, 10.062, 11.22], [8.107, 1.964, 17.315], [6.024, 5.024, 14.003], [1.429, 3.342, 16.005], [8.306, 7.562, 14.068], [8.911, 2.077, 14.254], [7.026, 5.124, 12.946], [3.938, 9.574, 16.707], [3.066, 4.416, 14.164], [10.052, 0.537, 13.733], [2.852, 4.25, 19.475], [3.157, 6.358, 16.668], [0.792, 0.488, 16.264], [9.762, 4.989, 15.114], [0.814, 6.214, 14.839], [4.593, 9.869, 14.135], [6.645, 8.367, 17.194], [4.417, 0.934, 10.783], [4.562, 2.389, 17.737]]}, "run_times": ["melt and quench of 2 cells with the learned potential PET-MAD, 64 runs (164 atoms): 2,167 to 7,486 s each on 4 vCPUs (AMD EPYC, Intel Xeon).", "r²SCAN relaxation, 128 runs (164 atoms): 135 to 988 s each on 16 vCPUs (AMD EPYC, Intel Xeon).", "HSE06 single point, 4 runs (164 atoms): 730 to 1,393 s each on 16 vCPUs (AMD EPYC, Intel Xeon)."]}